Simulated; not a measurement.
{"material": "A free film of polar orthorhombic (Pca2₁) HfO2 with (111) faces, 6 layers of cations thick, at its crystal's own lattice, with 1 × (OH⁻ added on the polarisation's positive face and H⁺ added on its negative one) in the cell, doped with 1 × (1 Si for Hf) in the cell", "series": ["A free film of HfO2, 6 layers of cations thick, with 4 in each, at its crystal's own lattice, doped with 1 × (1 Si for Hf) in the cell. What changes is the phase and its face.", "A free film of a compound in the phase polar orthorhombic (Pca2₁) with (111) faces, 6 layers of cations thick, at its crystal's own lattice, with 1 × (OH⁻ added on the polarisation's positive face and H⁺ added on its negative one) in the cell, doped with 1 × (1 Si for the host's cation) in the cell. What changes is the compound.", "A free film of polar orthorhombic (Pca2₁) HfO2 with (111) faces, 6 layers of cations thick, at its crystal's own lattice, with 1 × (OH⁻ added on the polarisation's positive face and H⁺ added on its negative one) in the cell, doped with 1 × (a dopant's neutral group) in the cell. What changes is the dopant."], "method": "Plane-wave PAW DFT in VASP 6.6.1, with static nuclei and a 600 eV cutoff, on a neutral periodic film of Hf23SiO49H2 with 14 Å of vacuum and a dipole correction. It was cut from the crystal's r²SCAN+rVV10 structure (indexed on a cell of 5.225, 5.015 and 5.038 Å at 90.0°, 90.0° and 90.0°), with a face of 7.108 × 7.242 Å at 60.8°. Energies are on a 1×2 k-mesh that is shifted off Γ. Levels are on a 2×2 one with Γ, which can miss a band's edge, and so are HSE06's energies, as differences from r²SCAN+rVV10's. One-shot HSE06 is HSE06's energy and levels on r²SCAN+rVV10's orbitals, without self-consistency. There is no vibrational energy, substrate or electrode. The cell has 24 cation sites, 4 in each layer, so the dopants aren't dilute. At each depth the learned potential PET-MAD, with an electrostatic term of ours, searched their sites and surroundings, from the undoped film's r²SCAN+rVV10 structure. The dopants stay in the named layers of cations, or for an anion beside them, and anything that only balances their charge may lie about a layer further. The middle is only 2 layers under a face's, so it isn't the bulk. It is both central layers, which dopants may share, so the sign of the vacuum's step there can depend on which the search took. The faces' water and hydroxyls start as in the undoped film. Their protons may move, and their O may be replaced or taken, but they weren't otherwise searched again. A vacancy is the undoped film's site that ends empty, so one at an adsorbed water's or hydroxyl's place means that this has filled the vacancy in the lattice. r²SCAN+rVV10 relaxed the lowest few, with every atom free and steps from PET-MAD, and the other functionals' values are single points on the lowest that keeps the phase, or failing that the lowest. For the solution energy the undoped film takes up 1 cation of α-cristobalite and gives off 1 cation of monoclinic HfO2. By our own mark, a doped film keeps its phase if the bonds of the half of its cations that lie furthest from the dopants are, as vectors, within 0.16 Å of the undoped film's on average.", "known_errors": ["r²SCAN+rVV10's segregation energies, against 4 estimated from annealed surfaces (Y in ZrO2 and Al2O3, Ca in MgO and Mg in Al2O3): 143% off on average (our mark is 50%), and 3 are too large in size; 4 of 4 have the right sign. This missed our marks. Their trends across dopants, and the solution energies, are unchecked.", "The crystals' ionisation energies in HSE06, one-shot or self-consistent, against 9 from photoemission on oxides and GaN: 7% off on average (our mark is 10%), and 3 are too large in size; the changes between them are 71% off (mark 50%), and 24 of 27 go the right way. This missed our marks.", "A search with twice the effort, from another seed, found a lower form, by over 0.05 eV a cell, in 3 of 35 of the dopants' depths that keep their phase. The largest gain was 1.05 eV a cell, or 70% of their mean solution energy.", "With hydrogen on the faces, the levels depend on which of several nearly tied arrangements is lowest. In 33 of our first 94 watered films with several forms, those within 0.1 eV of each other differed by over 0.5 eV in the vacuum's step, and by up to 1.9 eV, or 30% of an ionisation energy.", "In PBEsol, Quantum ESPRESSO's energies for each area differ from VASP's by 1.1% on average, in 82 of our bare films.", "On average over the 348 of our bare HfO2 films that had both, one-shot HSE06 differs from self-consistent HSE06 by 0.3% in the energy for each area, +0.05 eV (+0.6%) in the ionisation energy and +0.13 eV (+2.5%) in the gap.", "Another code, our DFT code, with its own PAW files, puts the polar, antipolar and tetragonal crystals' r²SCAN+rVV10 energies over the monoclinic's within 2.1 meV per cation of VASP's, and within 3.5%.", "A dopant's own empty level may be further off. One-shot gaps are wider than self-consistent ones by 10% in TiO2, 32% in CeO2, and within 5% of them in our other compounds that had both.", "A doped film often has several nearly tied forms, and which is lowest can change the vacuum's step by 1 eV, or as much as its whole size."], "doubts": ["Some of these results are doubtful; see the notes after them."], "thickness_at_the_crystal's_density_nm": 1.76, "the_polarisation's_positive_face": "bottom", "segregation_energy_eV_per_Si": {"about": "The film's energy with the dopants there, over that with them in its middle.", "in the top layer": {"r²SCAN+rVV10": -1.348, "r²SCAN": -1.33, "PBEsol": -1.229, "LDA": -1.327, "one-shot HSE06": -1.356, "methods_agree_on_the_sign": "yes"}, "in the bottom layer": {"r²SCAN+rVV10": -1.465, "r²SCAN": -1.39, "PBEsol": -1.246, "LDA": -1.412, "one-shot HSE06": -1.431, "methods_agree_on_the_sign": "yes"}}, "about_the_edges": "Against the vacuum beside each face. The film's own edges are its last filled and first empty levels, wherever in the film they lie.", "the_undoped_film's_own_edges_eV": {"r²SCAN+rVV10": {"top": {"ionisation_energy": 5.96, "electron_affinity": 1.56}, "bottom": {"ionisation_energy": 6.52, "electron_affinity": 2.12}, "gap": 4.4}, "one-shot HSE06": {"top": {"ionisation_energy": 6.73, "electron_affinity": 1.07}, "bottom": {"ionisation_energy": 7.29, "electron_affinity": 1.63}, "gap": 5.66}}, "about_the_sites": "Coordinations are Hoppe's effective ones, with their weighted bond lengths, and charges are Bader's.", "with_the_dopants": {"in the top layer": {"search": "PET-MAD relaxed 395 starts, of which 0 left the phase, and r²SCAN+rVV10 relaxed 3. Of PET-MAD's starts, 4 came from the forms that like dopants or hosts take. The others ended +0.01 and +0.12 eV from this one.", "r²SCAN+rVV10_change_in_the_bonds_far_from_them_A": 0.0, "that_change_in_each_layer_from_the_top_A": [0.48, 0.08, 0.02, 0.01, 0.0, 0.0], "solution_energy_eV_per_Si": {"r²SCAN+rVV10": 0.862, "r²SCAN": 0.951, "PBEsol": 0.727, "LDA": 0.558, "one-shot HSE06": 0.991, "methods_agree_on_the_sign": "yes"}, "change_from_the_undoped_film_in_the_top's_vacuum_over_the_bottom's_eV": {"r²SCAN+rVV10": 0.89, "r²SCAN": 0.9, "PBEsol": 0.87, "LDA": 0.88}, "the_film's_own_edges_eV": {"r²SCAN+rVV10": {"top": {"ionisation_energy": 6.85, "electron_affinity": 2.73}, "bottom": {"ionisation_energy": 6.51, "electron_affinity": 2.39}, "gap": 4.12}, "one-shot HSE06": {"top": {"ionisation_energy": 7.62, "electron_affinity": 2.26}, "bottom": {"ionisation_energy": 7.28, "electron_affinity": 1.92}, "gap": 5.36}}, "r²SCAN+rVV10_sites": [{"what": "Si", "depth_under_the_top_layer_A": -0.01, "coordination": 4.0, "bond_A": 1.642, "bader_charge_e": 3.2}]}, "in the middle": {"search": "PET-MAD relaxed 176 starts, of which 0 left the phase, and r²SCAN+rVV10 relaxed 3. Of PET-MAD's starts, 2 came from the forms that like dopants or hosts take. The others ended +0.09 and +0.16 eV from this one.", "r²SCAN+rVV10_change_in_the_bonds_far_from_them_A": 0.02, "that_change_in_each_layer_from_the_top_A": [0.03, 0.14, 0.32, 0.11, 0.03, 0.01], "solution_energy_eV_per_Si": {"r²SCAN+rVV10": 2.21, "r²SCAN": 2.282, "PBEsol": 1.956, "LDA": 1.884, "one-shot HSE06": 2.347, "methods_agree_on_the_sign": "yes"}, "change_from_the_undoped_film_in_the_top's_vacuum_over_the_bottom's_eV": {"r²SCAN+rVV10": -0.34, "r²SCAN": -0.34, "PBEsol": -0.32, "LDA": -0.32}, "the_film's_own_edges_eV": {"r²SCAN+rVV10": {"top": {"ionisation_energy": 5.63, "electron_affinity": 1.5}, "bottom": {"ionisation_energy": 6.53, "electron_affinity": 2.4}, "gap": 4.13}, "one-shot HSE06": {"top": {"ionisation_energy": 6.4, "electron_affinity": 1.03}, "bottom": {"ionisation_energy": 7.3, "electron_affinity": 1.93}, "gap": 5.37}}, "r²SCAN+rVV10_sites": [{"what": "Si", "depth_under_the_top_layer_A": 5.65, "coordination": 4.9, "bond_A": 1.789, "bader_charge_e": 3.2}]}, "in the bottom layer": {"search": "PET-MAD relaxed 380 starts, of which 0 left the phase, and r²SCAN+rVV10 relaxed 6. Of PET-MAD's starts, 4 came from the forms that like dopants or hosts take. DFT was given 1 of its starts since a like film or a separate search had ended in that form. The others ended +0.07, +0.12, +0.14, +0.18 and +0.41 eV from this one.", "r²SCAN+rVV10_change_in_the_bonds_far_from_them_A": 0.01, "that_change_in_each_layer_from_the_top_A": [0.0, 0.0, 0.02, 0.05, 0.19, 0.73], "solution_energy_eV_per_Si": {"r²SCAN+rVV10": 0.745, "r²SCAN": 0.891, "PBEsol": 0.71, "LDA": 0.473, "one-shot HSE06": 0.915, "methods_agree_on_the_sign": "yes"}, "change_from_the_undoped_film_in_the_top's_vacuum_over_the_bottom's_eV": {"r²SCAN+rVV10": -0.22, "r²SCAN": -0.22, "PBEsol": -0.23, "LDA": -0.24}, "the_film's_own_edges_eV": {"r²SCAN+rVV10": {"top": {"ionisation_energy": 6.3, "electron_affinity": 1.78}, "bottom": {"ionisation_energy": 7.08, "electron_affinity": 2.55}, "gap": 4.52}, "one-shot HSE06": {"top": {"ionisation_energy": 7.05, "electron_affinity": 1.31}, "bottom": {"ionisation_energy": 7.83, "electron_affinity": 2.09}, "gap": 5.74}}, "r²SCAN+rVV10_sites": [{"what": "Si", "depth_under_the_top_layer_A": 14.0, "coordination": 4.0, "bond_A": 1.641, "bader_charge_e": 3.2}]}}, "r²SCAN+rVV10_structure_with_the_dopants_in_the_bottom_layer": {"cell_A": [[7.108, 0.0, 0.0], [3.538, 6.319, 0.0], [0.0, 0.0, 32.1]], "fractional_positions": {"H": "0.6312 0.6079 0.7812; 0.4523 0.5920 0.2188", "O": "0.5840 0.5620 0.7573; 0.0746 0.2685 0.7461; 0.6485 0.1626 0.7392; 0.1302 0.6387 0.7375; 0.4811 0.9416 0.7248; 0.0079 0.9887 0.6995; 0.4704 0.4839 0.6892; 0.8444 0.5734 0.6880; 0.2687 0.2527 0.6638; 0.7357 0.9529 0.6540; 0.3278 0.8457 0.6507; 0.8111 0.2962 0.6466; 0.1406 0.6407 0.6312; 0.6684 0.6663 0.6080; 0.1332 0.1623 0.5984; 0.5131 0.2540 0.5958; 0.9210 0.9363 0.5716; 0.3877 0.6471 0.5638; 0.9891 0.5286 0.5599; 0.4713 0.9818 0.5543; 0.7997 0.3243 0.5404; 0.3302 0.3503 0.5166; 0.7927 0.8415 0.5057; 0.1654 0.9439 0.5045; 0.5751 0.6160 0.4811; 0.0450 0.3350 0.4727; 0.6533 0.2094 0.4682; 0.1317 0.6669 0.4631; 0.4618 0.0091 0.4489; 0.9913 0.0394 0.4238; 0.4530 0.5246 0.4139; 0.8088 0.6330 0.4137; 0.2282 0.3017 0.3913; 0.7003 0.0335 0.3806; 0.3155 0.8936 0.3797; 0.7891 0.3509 0.3699; 0.0936 0.7045 0.3673; 0.6485 0.7341 0.3342; 0.1186 0.2095 0.3237; 0.4317 0.3391 0.3223; 0.2288 0.8057 0.3059; 0.8160 0.0643 0.2937; 0.9921 0.5671 0.2891; 0.6586 0.4674 0.2850; 0.4656 0.0206 0.2836; 0.4317 0.3327 0.2414; 0.0526 0.1446 0.2337; 0.8573 0.8010 0.2269; 0.4085 0.7375 0.2264", "Hf": "0.3190 0.2990 0.7228; 0.3239 0.7731 0.7154; 0.8107 0.3192 0.7151; 0.8094 0.8500 0.7137; 0.0031 0.9776 0.6296; 0.9869 0.4669 0.6283; 0.4822 0.5169 0.6243; 0.4681 0.0087 0.6202; 0.6630 0.6576 0.5386; 0.6522 0.1455 0.5349; 0.1381 0.2067 0.5328; 0.1280 0.6919 0.5296; 0.3238 0.3428 0.4479; 0.3127 0.8303 0.4451; 0.8052 0.8881 0.4403; 0.7883 0.3743 0.4371; 0.9678 0.5141 0.3543; 0.9893 0.0184 0.3543; 0.4457 0.0569 0.3502; 0.4510 0.5938 0.3499; 0.1888 0.2775 0.2650; 0.6717 0.7335 0.2647; 0.0765 0.8709 0.2512", "Si": "0.5941 0.2844 0.2806"}}, "notes_on_the_results": {"doubts": ["With the host's own atoms put back, the film with the dopants in the top layer relaxes in PET-MAD to 0.35 eV over the undoped film, so its values probably include a lasting rearrangement of the host or its protons."]}, "run_times": ["a crystal's r²SCAN+rVV10 relaxation in VASP, with steps from PET-MAD, 2 runs (12 atoms): 430 to 447 s each on 8 vCPUs (AMD EPYC).", "a search of the faces with the learned potential PET-MAD, 4 runs (72 to 75 atoms): 297 to 777 s each on 16 vCPUs (AMD EPYC, Intel Xeon).", "a film's r²SCAN+rVV10 relaxation in VASP, with steps from PET-MAD, 15 runs (75 atoms): 493 to 2,111 s each on 16 vCPUs (AMD EPYC, Intel Xeon).", "a search of the dopants' sites with the learned potential PET-MAD, 10 runs (75 atoms): 154 to 536 s each on 32 vCPUs (AMD EPYC, Intel Xeon).", "a search of the dopants' sites with the learned potential PET-MAD, 3 runs (75 atoms): 75 to 104 s each on 8 vCPUs (AMD EPYC, Intel Xeon).", "a film's single points in VASP, in r²SCAN+rVV10, r²SCAN, PBEsol and the LDA, with Bader's charges by critic2, 4 runs (75 atoms): 1,447 to 2,090 s each on 16 vCPUs (AMD EPYC, Intel Xeon).", "a film's one-shot HSE06 single point in VASP, after one in r²SCAN+rVV10, 4 runs (75 atoms): 920 to 1,320 s each on 32 vCPUs (Intel Xeon).", "a crystal's single points in VASP, in r²SCAN+rVV10, r²SCAN, PBEsol and the LDA, with Bader's charges by critic2, 2 runs (12 atoms): 203 to 207 s each on 8 vCPUs (AMD EPYC).", "a crystal's one-shot HSE06 single point in VASP, after one in r²SCAN+rVV10, 3 runs (12 atoms): 104 to 188 s each on 8 vCPUs (AMD EPYC).", "a crystal's r²SCAN+rVV10 relaxation in VASP, with steps from PET-MAD (12 atoms): 473 s on 16 vCPUs (AMD EPYC).", "a crystal's single points in VASP, in r²SCAN+rVV10, r²SCAN, PBEsol and the LDA, with Bader's charges by critic2 (12 atoms): 176 s on 16 vCPUs (AMD EPYC)."]}